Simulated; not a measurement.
{"series": "Ions by the loss of X from GeBrX3, in the gas", "what_changes": "the ligand X", "about": "These values are gathered from the members' own records, and the series may have further members that aren't given here. A pair of members is compared in the methods that have both. The methods disagree on it if two put it in opposite orders, each by more than any stated margin, and it's otherwise too close to tell if one is within that margin. Signs are counted likewise. A percentage is null where the mean size is within the margin. Agreement between methods doesn't show that they're right.", "quantities": [{"quantity": "the threshold at 0 K of dissociative attachment, with the electron on what is lost, in eV", "methods_and_checks": ["A threshold is the least energy that an electron has to bring for the parts at rest, with no barrier or resonance calculated, and a negative one means that the step gives out energy. Single points in PySCF, in a triple-zeta basis with diffuse functions (quadruple zeta for CCSD(T)), on ωB97X-D3(BJ) structures, with a shared spin–orbit shift and, unless the value is vertical, zero-point energy. A member may never have been made. Each ion has the lowest form that any start reached. Other isomers weren't searched for, and may lie lower. Thresholds of attachment aren't checked against measurements."], "members": [{"member": "e⁻ + GeH3Br → GeH2Br + H⁻ (X = H)", "ωB97M-V": 2.69, "PBE0-D3(BJ)": 2.76, "r²SCAN-D4": 2.67, "B2GP-PLYP-D3(BJ)": 2.91, "CCSD(T)": 2.8}, {"member": "e⁻ + GeMe3Br → GeMe2Br + CH3⁻ (X = Me)", "ωB97M-V": 3.33, "PBE0-D3(BJ)": 3.36, "r²SCAN-D4": 3.23, "B2GP-PLYP-D3(BJ)": 3.39, "CCSD(T)": 3.39}, {"member": "e⁻ + GeF3Br → GeF2Br + F⁻ (X = F)", "ωB97M-V": 1.78, "PBE0-D3(BJ)": 1.76, "r²SCAN-D4": 1.78, "B2GP-PLYP-D3(BJ)": 1.82, "CCSD(T)": 1.97}, {"member": "e⁻ + GeCl3Br → GeCl2Br + Cl⁻ (X = Cl)", "ωB97M-V": 0.14, "PBE0-D3(BJ)": 0.14, "r²SCAN-D4": 0.06, "B2GP-PLYP-D3(BJ)": 0.2, "CCSD(T)": 0.26}, {"member": "e⁻ + GeBrI3 → GeBrI2 + I⁻ (X = I)", "ωB97M-V": -0.69, "PBE0-D3(BJ)": -0.65, "r²SCAN-D4": -0.79, "B2GP-PLYP-D3(BJ)": -0.55, "CCSD(T)": -0.63}], "agreement": {"margin": 0.05, "all methods": {"on_each_member's_sign": {"agree": 5, "disagree": 0}, "on_each_pair's_order": {"agree": 10, "disagree": 0}}, "PBE0-D3(BJ) against ωB97M-V": {"on_each_member's_sign": {"agree": 5, "disagree": 0}, "on_each_pair's_order": {"agree": 10, "disagree": 0}, "mean_difference": 0.024, "mean_absolute_difference_as_percent_of_the_mean_size": 1.9, "mean_absolute_difference_in_changes_between_members_as_percent_of_their_mean_size": 2.1}, "r²SCAN-D4 against ωB97M-V": {"on_each_member's_sign": {"agree": 5, "disagree": 0}, "on_each_pair's_order": {"agree": 10, "disagree": 0}, "mean_difference": -0.06, "mean_absolute_difference_as_percent_of_the_mean_size": 3.5, "mean_absolute_difference_in_changes_between_members_as_percent_of_their_mean_size": 2.6}, "B2GP-PLYP-D3(BJ) against ωB97M-V": {"on_each_member's_sign": {"agree": 5, "disagree": 0}, "on_each_pair's_order": {"agree": 10, "disagree": 0}, "mean_difference": 0.104, "mean_absolute_difference_as_percent_of_the_mean_size": 6.0, "mean_absolute_difference_in_changes_between_members_as_percent_of_their_mean_size": 4.2}, "CCSD(T) against ωB97M-V": {"on_each_member's_sign": {"agree": 5, "disagree": 0}, "on_each_pair's_order": {"agree": 10, "disagree": 0}, "mean_difference": 0.108, "mean_absolute_difference_as_percent_of_the_mean_size": 6.3, "mean_absolute_difference_in_changes_between_members_as_percent_of_their_mean_size": 3.0}}}, {"quantity": "the threshold at 0 K of dissociative ionisation, in eV", "methods_and_checks": ["A threshold is the least energy that an electron has to bring for the parts at rest, with no barrier or resonance calculated, and a negative one means that the step gives out energy. Single points in PySCF, in a triple-zeta basis with diffuse functions (quadruple zeta for CCSD(T)), on ωB97X-D3(BJ) structures, with a shared spin–orbit shift and, unless the value is vertical, zero-point energy. A member may never have been made. Each ion has the lowest form that any start reached. Other isomers weren't searched for, and may lie lower. The check that follows covers only the members that are marked as within it. On 16 measured thresholds of dissociative ionisation (of halomethanes, three hydrides and three carbonyls), ωB97M-V is off by a mean of 0.25 eV (2.1%), which passes the limit of 3% that was set beforehand, as do its trends."], "members": [{"member": "e⁻ + GeH3Br → GeH2Br⁺ + H + 2 e⁻ (X = H)", "ωB97M-V": 11.29, "PBE0-D3(BJ)": 11.24, "r²SCAN-D4": 11.33, "B2GP-PLYP-D3(BJ)": 11.23, "CCSD(T)": 11.38}, {"member": "e⁻ + GeMe3Br → GeMe2Br⁺ + CH3 + 2 e⁻ (X = Me)", "ωB97M-V": 10.22, "PBE0-D3(BJ)": 10.14, "r²SCAN-D4": 10.04, "B2GP-PLYP-D3(BJ)": 10.17, "CCSD(T)": 10.32}, {"member": "e⁻ + GeF3Br → GeF2Br⁺ + F + 2 e⁻ (X = F)", "ωB97M-V": 14.3, "PBE0-D3(BJ)": 14.2, "r²SCAN-D4": 14.35, "B2GP-PLYP-D3(BJ)": 14.31, "CCSD(T)": 14.42}, {"member": "e⁻ + GeCl3Br → GeCl2Br⁺ + Cl + 2 e⁻ (X = Cl)", "ωB97M-V": 12.08, "PBE0-D3(BJ)": 12.05, "r²SCAN-D4": 12.09, "B2GP-PLYP-D3(BJ)": 12.03, "CCSD(T)": 12.08}, {"member": "e⁻ + GeBrI3 → GeBrI2⁺ + I + 2 e⁻ (X = I)", "ωB97M-V": 10.02, "PBE0-D3(BJ)": 10.1, "r²SCAN-D4": 10.04, "B2GP-PLYP-D3(BJ)": 10.05, "CCSD(T)": 10.0}], "agreement": {"margin": 0.05, "all methods": {"on_each_member's_sign": {"agree": 5, "disagree": 0}, "on_each_pair's_order": {"agree": 9, "disagree": 0, "too_close_to_tell": 1}}, "PBE0-D3(BJ) against ωB97M-V": {"on_each_member's_sign": {"agree": 5, "disagree": 0}, "on_each_pair's_order": {"agree": 9, "disagree": 0, "too_close_to_tell": 1}, "mean_difference": -0.036, "mean_absolute_difference_as_percent_of_the_mean_size": 0.6, "mean_absolute_difference_in_changes_between_members_as_percent_of_their_mean_size": 3.9}, "r²SCAN-D4 against ωB97M-V": {"on_each_member's_sign": {"agree": 5, "disagree": 0}, "on_each_pair's_order": {"agree": 9, "disagree": 0, "too_close_to_tell": 1}, "mean_difference": -0.012, "mean_absolute_difference_as_percent_of_the_mean_size": 0.5, "mean_absolute_difference_in_changes_between_members_as_percent_of_their_mean_size": 4.7}, "B2GP-PLYP-D3(BJ) against ωB97M-V": {"on_each_member's_sign": {"agree": 5, "disagree": 0}, "on_each_pair's_order": {"agree": 10, "disagree": 0}, "mean_difference": -0.024, "mean_absolute_difference_as_percent_of_the_mean_size": 0.3, "mean_absolute_difference_in_changes_between_members_as_percent_of_their_mean_size": 2.3}, "CCSD(T) against ωB97M-V": {"on_each_member's_sign": {"agree": 5, "disagree": 0}, "on_each_pair's_order": {"agree": 10, "disagree": 0}, "mean_difference": 0.058, "mean_absolute_difference_as_percent_of_the_mean_size": 0.6, "mean_absolute_difference_in_changes_between_members_as_percent_of_their_mean_size": 3.6}}}, {"quantity": "the threshold at 0 K of dissociative attachment, with the electron on what remains, in eV", "methods_and_checks": ["A threshold is the least energy that an electron has to bring for the parts at rest, with no barrier or resonance calculated, and a negative one means that the step gives out energy. Single points in PySCF, in a triple-zeta basis with diffuse functions (quadruple zeta for CCSD(T)), on ωB97X-D3(BJ) structures, with a shared spin–orbit shift and, unless the value is vertical, zero-point energy. A member may never have been made. Each ion has the lowest form that any start reached. Other isomers weren't searched for, and may lie lower. Thresholds of attachment aren't checked against measurements."], "members": [{"member": "e⁻ + GeH3Br → GeH2Br⁻ + H (X = H)", "ωB97M-V": 1.02, "PBE0-D3(BJ)": 1.01, "r²SCAN-D4": 1.03, "B2GP-PLYP-D3(BJ)": 1.08, "CCSD(T)": 1.1}, {"member": "e⁻ + GeMe3Br → GeMe2Br⁻ + CH3 (X = Me)", "ωB97M-V": 1.24, "PBE0-D3(BJ)": 1.29, "r²SCAN-D4": 1.1, "B2GP-PLYP-D3(BJ)": 1.27, "CCSD(T)": 1.27}, {"member": "e⁻ + GeF3Br → GeF2Br⁻ + F (X = F)", "ωB97M-V": 1.26, "PBE0-D3(BJ)": 1.27, "r²SCAN-D4": 1.39, "B2GP-PLYP-D3(BJ)": 1.39, "CCSD(T)": 1.49}, {"member": "e⁻ + GeCl3Br → GeCl2Br⁻ + Cl (X = Cl)", "ωB97M-V": -0.15, "PBE0-D3(BJ)": -0.08, "r²SCAN-D4": -0.08, "B2GP-PLYP-D3(BJ)": -0.09, "CCSD(T)": -0.07}, {"member": "e⁻ + GeBrI3 → GeBrI2⁻ + I (X = I)", "ωB97M-V": -1.6, "PBE0-D3(BJ)": -1.37, "r²SCAN-D4": -1.45, "B2GP-PLYP-D3(BJ)": -1.35, "CCSD(T)": -1.49}], "agreement": {"margin": 0.05, "all methods": {"on_each_member's_sign": {"agree": 5, "disagree": 0}, "on_each_pair's_order": {"agree": 9, "disagree": 0, "too_close_to_tell": 1}}, "PBE0-D3(BJ) against ωB97M-V": {"on_each_member's_sign": {"agree": 5, "disagree": 0}, "on_each_pair's_order": {"agree": 9, "disagree": 0, "too_close_to_tell": 1}, "mean_difference": 0.07, "mean_absolute_difference_as_percent_of_the_mean_size": 7.0, "mean_absolute_difference_in_changes_between_members_as_percent_of_their_mean_size": 7.6}, "r²SCAN-D4 against ωB97M-V": {"on_each_member's_sign": {"agree": 5, "disagree": 0}, "on_each_pair's_order": {"agree": 9, "disagree": 0, "too_close_to_tell": 1}, "mean_difference": 0.044, "mean_absolute_difference_as_percent_of_the_mean_size": 9.5, "mean_absolute_difference_in_changes_between_members_as_percent_of_their_mean_size": 9.8}, "B2GP-PLYP-D3(BJ) against ωB97M-V": {"on_each_member's_sign": {"agree": 5, "disagree": 0}, "on_each_pair's_order": {"agree": 9, "disagree": 0, "too_close_to_tell": 1}, "mean_difference": 0.106, "mean_absolute_difference_as_percent_of_the_mean_size": 10.1, "mean_absolute_difference_in_changes_between_members_as_percent_of_their_mean_size": 7.2}, "CCSD(T) against ωB97M-V": {"on_each_member's_sign": {"agree": 5, "disagree": 0}, "on_each_pair's_order": {"agree": 9, "disagree": 0, "too_close_to_tell": 1}, "mean_difference": 0.106, "mean_absolute_difference_as_percent_of_the_mean_size": 10.1, "mean_absolute_difference_in_changes_between_members_as_percent_of_their_mean_size": 6.0}}}]}